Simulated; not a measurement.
{"formula": "C12H8Cl2MnN4", "space_group": "P2_1/c", "property": "electric field gradients and quadrupole couplings", "method": {"name": "r²SCAN+rVV10", "program": "dft", "known_error": "In our tests on 74 crystals, none a known magnet or with a U, 83 quadrupole couplings lay typically 10% from the measured ones, but small ones can be far off, and in four salts with nearly degenerate d orbitals Fe's Mössbauer splittings were mostly 1.6 to 3 times too large."}, "notes": ["The gradients are for atoms at rest. Vzz is the tensor's principal value of largest size. A coupling is the size of eQVzz/h, for the isotope's tabulated quadrupole moment Q (Stone, IAEA, INDC(NDS)-0833, 2021). A site's number counts its element's sites in the structure's order.", "The gradients are those of the magnetic state, whose order, uneven filling of the orbitals or slight distortion can give a site a gradient or an asymmetry that the structure's symmetry forbids. Where it makes a site's atoms differ, the largest is given. An NQR line leaves out the hyperfine field of that order, which would split it.", "Our tests had no ²H, and no ¹⁴N in a molecule. Where water or a CH₃, NH₃ or NH₄ group turns, a measured coupling is an average, and can be far smaller.", "The remaining notes are on the crystal's structure and ground state.", "Without a U, the gap in r²SCAN+rVV10 of a compound with moments on an open d shell can be several times too narrow.", "r²SCAN+rVV10 can choose the wrong magnetic order, or give one to a crystal that really has none."], "values": {"sites": {"Mn": {"Vzz_1e21_V_per_m2": -1.72, "asymmetry": 0.49, "isotope": "55Mn", "quadrupole_coupling_size_MHz": 13.7, "highest_NQR_line_MHz": 3.95}, "C1": {"Vzz_1e21_V_per_m2": 4.04, "asymmetry": 0.23}, "C2": {"Vzz_1e21_V_per_m2": 3.36, "asymmetry": 0.11}, "C3": {"Vzz_1e21_V_per_m2": 3.41, "asymmetry": 0.77}, "C4": {"Vzz_1e21_V_per_m2": 3.39, "asymmetry": 0.74}, "C5": {"Vzz_1e21_V_per_m2": -2.02, "asymmetry": 0.27}, "C6": {"Vzz_1e21_V_per_m2": -3.45, "asymmetry": 0.04}, "N1": {"Vzz_1e21_V_per_m2": -7.71, "asymmetry": 0.23, "isotope": "14N", "quadrupole_coupling_size_MHz": 3.81, "highest_NQR_line_MHz": 3.08}, "N2": {"Vzz_1e21_V_per_m2": -8.27, "asymmetry": 0.09, "isotope": "14N", "quadrupole_coupling_size_MHz": 4.09, "highest_NQR_line_MHz": 3.16}, "H1": {"Vzz_1e21_V_per_m2": 2.85, "asymmetry": 0.04, "isotope": "2H", "quadrupole_coupling_size_MHz": 0.197, "highest_NQR_line_MHz": 0.15}, "H2": {"Vzz_1e21_V_per_m2": 2.79, "asymmetry": 0.06, "isotope": "2H", "quadrupole_coupling_size_MHz": 0.193, "highest_NQR_line_MHz": 0.147}, "H3": {"Vzz_1e21_V_per_m2": 2.78, "asymmetry": 0.06, "isotope": "2H", "quadrupole_coupling_size_MHz": 0.192, "highest_NQR_line_MHz": 0.147}, "H4": {"Vzz_1e21_V_per_m2": 2.7, "asymmetry": 0.08, "isotope": "2H", "quadrupole_coupling_size_MHz": 0.187, "highest_NQR_line_MHz": 0.144}, "Cl": {"Vzz_1e21_V_per_m2": -5.11, "asymmetry": 0.36, "Vzz_axis": "at 90° to its shortest bond (to Mn)", "isotope": "35Cl", "quadrupole_coupling_size_MHz": 10.1, "highest_NQR_line_MHz": 5.15}}}, "structure": {"cell": {"a": 3.616, "b": 15.152, "c": 11.341, "beta": 90.49}, "sites": [["Mn", "2a", 0, 0, 0], ["C", "4e", 0.0384, 0.2188, 0.3383], ["C", "4e", 0.0912, 0.7423, 0.2722], ["C", "4e", 0.11, 0.6777, 0.3584], ["C", "4e", 0.115, 0.07, 0.2662], ["C", "4e", 0.139, 0.131, 0.3586], ["C", "4e", 0.2701, 0.1064, 0.4727], ["N", "4e", -0.0047, 0.0937, 0.1591], ["N", "4e", 0.3786, 0.0906, 0.5666], ["H", "4e", 0.0667, 0.2322, 0.9071], ["H", "4e", 0.1769, 0.6907, 0.7913], ["H", "4e", 0.2185, 0.6923, 0.4455], ["H", "4e", 0.1971, 0.0018, 0.2788], ["Cl", "4e", 0.495, 0.0886, 0.902]], "relaxed_in": "r²SCAN+rVV10", "starting_structure": "a measured one from the Crystallography Open Database"}, "ground_state": {"method": "r²SCAN+rVV10", "program": "dft", "energy_above_hull_meV_per_atom": 274, "magnetic_order": "antiferromagnetic"}, "notes_on_the_results": {"notes": ["By Löwdin's projections, Cl's p orbital along the axis of Vzz holds 1.93 electrons, and the two across it 1.87 each on average. These counts move charge from anions to cations, so they compare only between sites with like neighbours, and to about 0.03 electron. In our tests an imbalance of under 0.2 electron followed the gradient poorly.", "The remaining notes are on the crystal's structure and ground state.", "Its volume ends 6% smaller than in the measured structure from which it began. The calculation leaves out thermal and zero-point expansion."]}, "run_times": {"this_property": ["r²SCAN+rVV10 single point with electric field gradients (108 atoms, 32 k-points, spin-polarised): 91 s on 16 vCPUs (AMD EPYC).", "r²SCAN+rVV10 single point (108 atoms, 32 k-points, spin-polarised): 2.8 min on 16 vCPUs (AMD EPYC).", "Together these used 69 vCPU-minutes."]}}